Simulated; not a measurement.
{"formula": "LiLaEuSe3", "space_group": "C2/m", "property": "altermagnetism and spin splitting", "method": {"name": "r²SCAN+rVV10", "program": "dft", "known_error": "Its classing of a given order agreed with a second analysis for all 137 antiferromagnets in our tests, so it is as sure as the calculated order and structure."}, "notes": ["These values belong to the calculated collinear order, which may well not be the real one, and another order would have others.", "The remaining notes are on the crystal's structure and ground state.", "r²SCAN can make the volume of a compound of divalent Eu 5% too small."], "caution": "The crystal's structure or ground state is in some doubt; see the notes after the results.", "values": {"is_altermagnet": false, "largest_spin_moment_within_a_sphere_μB": 6.83}, "structure": {"cell": {"a": 18.145, "b": 4.18, "c": 8.647, "beta": 104.31}, "sites": [["Li", "4i", -0.0043, 0, 0.6975], ["La", "4i", 0.3328, 0, 0.4001], ["Eu", "4i", 0.369, 0, 0.9322], ["Se", "2a", 0, 0, 0], ["Se", "2d", 0, 0.5, 0.5], ["Se", "4i", 0.1634, 0, 0.3466], ["Se", "4i", 0.1775, 0, 0.8432]], "relaxed_in": "r²SCAN+rVV10", "starting_structure": "a calculated one from the Open Quantum Materials Database"}, "ground_state": {"method": "r²SCAN+rVV10", "program": "dft", "energy_above_hull_meV_per_atom": 57, "magnetic_order": "antiferromagnetic", "kind_of_order_is_decided_in_this_method": false}, "notes_on_the_results": {"notes": ["In the calculated order, spins are parallel out to 4.18 Å, and opposed in all of the Eu–Eu pairs at 4.61 Å and in none at 5.19 Å. The real crystal's pattern can be another.", "It isn't an altermagnet, since a translation takes one spin's atoms to the other's, which makes the two spins' bands the same at every k-point. None of the orders that were searched is one.", "The remaining notes are on the crystal's structure and ground state.", "The magnetic order is undecided, since the lowest states are too close to rank with confidence.", "r²SCAN puts europium's filled 4f states too high, which often closes a gap. In that functional the crystal's electrons nearly fill whole bands, so the real one may well be a semiconductor.", "r²SCAN+rVV10 can choose the wrong magnetic order in a metal."]}}